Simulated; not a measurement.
{"material": "HfO2 with Sr on 3.12% of the cation sites, compensating vacancies on 1.56% of the O sites and uncompensated vacancies on 1.56% of the O sites, stress-free", "series": ["HfO2 with 1 Sr on cation sites, 1 anion vacancy and n uncompensated anion vacancies, in a cell of 32 formula units, stress-free: the number n changes", "Fluorite oxides with 1 Sr on cation sites, 1 anion vacancy and 1 uncompensated anion vacancy, in a cell of 32 formula units, stress-free: the host changes", "HfO2 with 1 X on cation sites, 1 anion vacancy and 1 uncompensated anion vacancy, in a cell of 32 formula units, stress-free: the element X changes"], "method": "Plane-wave PAW DFT in our DFT code, with static nuclei, in a neutral periodic cell of 32 formula units, Hf31SrO62. Structures were searched with the learned potential PET-MAD, which also proposed the steps, and relaxed on r²SCAN+rVV10's forces at the k-point (¼, ¼, ¼). Values in r²SCAN, PBEsol and LDA are each relaxed again in that functional, on its own lattice, and HSE06's are single points on the r²SCAN+rVV10 structures. Energies, gaps and charges are taken on four k-points that include Γ, after a search for lower electronic states, which also tries spin in the main method, and in the others if the gap is narrow. A gap is between the last filled and the first empty level there, a defect's included. The smooth cutoff is centred at 570 eV, or 510 eV in HSE06. The cell's edges are free and its angles held. The polar phase's long axis is a, its polar and spacer layers alternate along b, and its polar axis is c. Space groups are those of the pure oxides. The starting state was tested for a plateau by relaxing its atoms further, towards 0.001 eV/Å, and then its cell if they moved, and any fall of over 0.5 meV per formula unit was kept. The reversed states and any minimum on a route weren't tested so. The cations are in one fixed quasi-random arrangement. Coordinations are Hoppe's effective ones, with their weighted bond lengths. The dopants' and vacancies' sites aren't searched again in the reversed state, so it can differ in energy. Uniform reversal is a climbing elastic band on which the rows of anions along c are held in step, as is the ions' net shift along a and b. The atoms are otherwise free. A barrier is its top over the starting state. That top wasn't tested for a second unstable direction, so a lower way may lie beside it. The polarisation is half the charge that a reversal moves along c, by Berry phases. Those phases, and the images' and the reversed state's energies, are at (¼, ¼, ¼). The steepest slope is the field along c at which the band's own path would run downhill throughout. Nothing is relaxed in a field, so it only estimates the intrinsic coercive field. Real films switch by nuclei and moving walls, at lower fields. The free path holds no atoms, and its barrier depends on the cell's size. It was searched with PET-MAD, on which its way between the saddles rests. The other methods have only the saddle that is highest in the main one. PET-MAD would relax an uncompensated vacancy as a charged one, so it searched with those filled, and DFT refined the summits with them empty. So a path that begins at such a vacancy wasn't looked for.", "known_errors": ["The checks against measurements give mean differences, for r²SCAN+rVV10 unless another method is named. Our marks were set beforehand. A value's is in brackets, and changes between compositions or stresses have to be within 50% of their size, with 80% going the right way.", "The polarisation by the tetragonal route, against spontaneous ones inferred from Y-doped HfO2 films: 12% off on 3 values (mark 20%). This met our marks.", "That polarisation, against √3 times the remanent one of (111) HfO2 films with Ce, Y or Zr: 2.1 times as large on 5 values (mark 20%); the changes are 46% off; 2 of 2 go the right way. This missed our marks. A remanent value counts only the part of a film that is polar and switches.", "The steepest slope of a uniform reversal's energy against its polarisation, on the route where it's least, against the coercive fields along c of (111) HfO2 films with Ce, Y or Zr: 7.7 times as large on 5 values (mark 50%). This missed our marks. Films switch by nuclei and moving walls.", "Barriers have no measured values. Other dopants weren't checked, nor the effects of vacancies or strain.", "VASP's r²SCAN+rVV10 differs by 4% on 22 barriers (of 74 meV per formula unit on average).", "In undoped crystals, on 24 barriers (of 106 meV per formula unit on average), the differences from the RPA are 5% for r²SCAN+rVV10, 7% for r²SCAN, 5% for PBEsol, 9% for LDA and 12% for HSE06.", "The free path is searched twice, the second time harder, and the lower sound one is kept. ", "Our DFT code warns that the Berry phases' mesh is coarse, but 2×2×4 k-points changed 15 polarisations by 0.3% at most.", "Another quasi-random arrangement of the dopants changed 48 uniform barriers by 11% on average, and 37 meV per formula unit at most."], "starting_state": {"r²SCAN+rVV10": {"a_b_c_A": [5.239, 5.018, 5.06], "volume_per_cation_site_A3": 33.25, "by_element": {"Sr": {"coordination": 6.2, "bond_A": 2.433, "bader_charge_e": 1.59}, "Hf": {"coordination": 6.6, "bond_A": 2.127, "bader_charge_e": 2.69}, "O": {"coordination": 3.4, "bond_A": 2.128, "bader_charge_e": -1.37}}, "mean_anion_shifts_from_fluorite_A": {"tetragonal_along_a": 0.351, "polar_along_c": 0.284, "antipolar_along_c": 0.288}}, "gap_eV": {"r²SCAN+rVV10": 1.96, "HSE06": 2.62}}, "uniform_reversal": {"by the tetragonal structure": {"motion": "The threefold oxygens go back through their fluorite sites, and the same layers end polar.", "barrier_meV_per_formula_unit": {"r²SCAN+rVV10": 74.4, "r²SCAN": 69.6, "PBEsol": 68.8, "LDA": 73.1, "HSE06": 65.0}, "polarisation_uC_per_cm2": {"r²SCAN+rVV10": 49.3, "r²SCAN": 47.5, "PBEsol": 49.7, "LDA": 51.9}, "steepest_slope_as_a_field_there_and_back_MV_per_cm": {"r²SCAN+rVV10": [17.3, 12.9], "r²SCAN": [16.3, 11.9], "PBEsol": [16.2, 12.5], "LDA": [18.1, 14.7]}, "reversed_state's_energy_meV_per_formula_unit": {"r²SCAN+rVV10": 39.3, "r²SCAN": 36.9, "PBEsol": 34.3, "LDA": 36.5}, "r²SCAN+rVV10": {"tetragonal_minimum": "a distorted one, in which only 39% of the Hf and Zr that could have eight bonds keep them", "anions'_mean_travel_against_the_cations_A": 0.543, "effective_charge_of_an_anion_over_that_travel_e": -1.94, "images": {"charge_switched_uC_per_cm2": [0.0, 5.0, 10.5, 17.0, 23.9, 31.7, 39.0, 45.2, 48.5, 50.2, 57.7, 66.5, 76.0, 84.3, 91.5, 98.5], "energy_meV_per_formula_unit": [0.0, 7.7, 27.1, 47.0, 61.2, 66.4, 62.9, 55.4, 49.8, 48.2, 54.8, 67.6, 74.3, 67.9, 50.5, 39.3], "largest_force_left_eV_per_A": 0.08}}, "top": {"r²SCAN+rVV10": {"a_b_c_A": [5.209, 5.07, 5.075], "volume_per_cation_site_A3": 33.51, "by_element": {"Sr": {"coordination": 6.8, "bond_A": 2.444, "bader_charge_e": 1.59}, "Hf": {"coordination": 6.2, "bond_A": 2.119, "bader_charge_e": 2.69}, "O": {"coordination": 3.2, "bond_A": 2.123, "bader_charge_e": -1.37}}, "mean_anion_shifts_from_fluorite_A": {"tetragonal_along_a": 0.311, "polar_along_c": -0.128, "antipolar_along_c": -0.1}}, "gap_eV": {"r²SCAN+rVV10": 1.89, "HSE06": 2.57}}}, "with the layers changing roles": {"motion": "The spacer layers turn polar as the polar ones turn into spacers. Halfway is the Pbcn structure, or the tetragonal one where the antipolar shift vanishes.", "barrier_meV_per_formula_unit": {"r²SCAN+rVV10": 104.4, "r²SCAN": 78.5, "PBEsol": 100.9, "HSE06": 63.4}, "HSE06_along_the_band": {"about": "The r²SCAN+rVV10 top is image 9, where the start is 0. HSE06 was run on each inner image whose r²SCAN+rVV10 energy over the start is positive and exceeds 80% of HSE06's at that top, and its highest counts as its top. Its own path wasn't relaxed.", "energy_by_image_meV_per_formula_unit": {"2": 34.5, "3": 47.5, "4": 40.4, "5": 36.9, "6": 40.3, "7": 40.4, "8": 50.7, "9": 63.4, "10": 60.6}}, "another_way": "In r²SCAN+rVV10 this band keeps an antipolar shift halfway, as the Pbcn structure does. A second band to the same state, begun by the tetragonal structure, has a barrier of 76.2 meV per formula unit. So this route's other values aren't for the lowest way to that state.", "polarisation_uC_per_cm2": {"r²SCAN+rVV10": 50.1, "r²SCAN": 47.8, "PBEsol": 51.1, "LDA": 55.4}, "steepest_slope_as_a_field_there_and_back_MV_per_cm": {"r²SCAN+rVV10": [16.7, 14.4], "r²SCAN": [17.0, 11.9], "PBEsol": [15.9, 13.6]}, "reversed_state's_energy_meV_per_formula_unit": {"r²SCAN+rVV10": 26.2, "r²SCAN": 24.9, "PBEsol": 24.4, "LDA": 25.0}, "no_field": "In LDA the band takes another way, or is too irregular for one.", "antipolar_shift_near_halfway_A": {"r²SCAN+rVV10": 0.33, "r²SCAN": 0.36, "PBEsol": 0.35, "LDA": 0.03}, "r²SCAN+rVV10": {"anions'_mean_travel_against_the_cations_A": 0.543, "effective_charge_of_an_anion_over_that_travel_e": -1.97, "images": {"charge_switched_uC_per_cm2": [0.0, 9.6, 21.1, 33.4, 44.4, 46.4, 45.1, 49.2, 53.7, 59.5, 73.1, 87.7, 100.2], "energy_meV_per_formula_unit": [0.0, 16.6, 56.0, 84.9, 93.5, 93.1, 93.5, 94.7, 100.3, 104.5, 86.5, 44.1, 26.2], "largest_force_left_eV_per_A": 0.07}}, "top": {"r²SCAN+rVV10": {"a_b_c_A": [5.481, 5.011, 5.131], "volume_per_cation_site_A3": 35.23, "by_element": {"Sr": {"coordination": 6.1, "bond_A": 2.437, "bader_charge_e": 1.59}, "Hf": {"coordination": 5.6, "bond_A": 2.083, "bader_charge_e": 2.69}, "O": {"coordination": 2.9, "bond_A": 2.086, "bader_charge_e": -1.37}}, "mean_anion_shifts_from_fluorite_A": {"tetragonal_along_a": 0.46, "polar_along_c": -0.045, "antipolar_along_c": 0.299}}, "gap_eV": {"r²SCAN+rVV10": 1.8, "HSE06": 2.42}}}, "across the cation planes": {"motion": "The threefold oxygens go on through a plane of cations, by the Pbcm structure. That moves charge the opposite way to the other two routes.", "barrier_meV_per_formula_unit": {"r²SCAN+rVV10": 159.5, "r²SCAN": 172.6, "PBEsol": 158.3, "LDA": 153.3, "HSE06": 189.3}, "polarisation_uC_per_cm2": {"r²SCAN+rVV10": 65.8, "r²SCAN": 67.1, "PBEsol": 65.7, "LDA": 65.4}, "steepest_slope_as_a_field_there_and_back_MV_per_cm": {"r²SCAN+rVV10": [17.7, 18.0], "r²SCAN": [19.1, 19.3], "PBEsol": [18.6, 18.7], "LDA": [18.8, 18.7]}, "reversed_state's_energy_meV_per_formula_unit": {"r²SCAN+rVV10": 8.5, "r²SCAN": 8.2, "PBEsol": 7.6, "LDA": 8.0}, "r²SCAN+rVV10": {"anions'_mean_travel_against_the_cations_A": 0.693, "effective_charge_of_an_anion_over_that_travel_e": -2.04, "images": {"charge_switched_uC_per_cm2": [0.0, 7.5, 18.3, 32.1, 48.7, 67.0, 85.9, 101.8, 114.9, 124.7, 131.6], "energy_meV_per_formula_unit": [0.0, 9.8, 42.2, 92.9, 140.9, 159.2, 139.7, 93.4, 44.8, 16.1, 8.5], "largest_force_left_eV_per_A": 0.08}}, "top": {"r²SCAN+rVV10": {"a_b_c_A": [5.267, 4.975, 4.952], "volume_per_cation_site_A3": 32.44, "by_element": {"Sr": {"coordination": 6.0, "bond_A": 2.445, "bader_charge_e": 1.58}, "Hf": {"coordination": 6.1, "bond_A": 2.114, "bader_charge_e": 2.67}, "O": {"coordination": 3.1, "bond_A": 2.105, "bader_charge_e": -1.36}}, "mean_anion_shifts_from_fluorite_A": {"tetragonal_along_a": 0.368, "polar_along_c": 0.625, "antipolar_along_c": 0.625}}, "gap_eV": {"r²SCAN+rVV10": 1.7, "HSE06": 2.28}}}}, "easiest_uniform_route": {"r²SCAN+rVV10": "by the tetragonal structure or with the layers changing roles (within 2 meV)", "note": "r²SCAN+rVV10 counts the second band with the layers changing roles. The other methods have only the first bands."}, "lowest_free_path_found": {"search": "PET-MAD relaxed 14 paths, towards 3 reversed states. The one that was kept, by its r²SCAN+rVV10 top, began as the route across the cation planes, taken by single rows of oxygen. It has 7 high summits in PET-MAD, of which r²SCAN+rVV10 refined 2. No path began from the second, lower band with the layers changing roles, which might have led to a lower one.", "barrier_meV_per_formula_unit": {"r²SCAN+rVV10": 54.8, "r²SCAN": 59.0, "PBEsol": 53.6, "LDA": 53.1, "HSE06": 64.9}, "PET-MAD": {"deepest_well_on_the_way_under_both_polar_states_meV_per_formula_unit": 10}, "r²SCAN+rVV10": {"barrier_eV_per_cell": 1.75, "barrier_over_the_lowest_uniform_one": 0.74, "rows_of_oxygen_at_the_top": {"under a fifth of the way": 5, "on their way": 3, "over four fifths of the way": 0}}, "top": {"r²SCAN+rVV10": {"a_b_c_A": [5.23, 4.991, 5.056], "volume_per_cation_site_A3": 32.99, "by_element": {"Sr": {"coordination": 6.0, "bond_A": 2.436, "bader_charge_e": 1.59}, "Hf": {"coordination": 6.5, "bond_A": 2.125, "bader_charge_e": 2.68}, "O": {"coordination": 3.3, "bond_A": 2.124, "bader_charge_e": -1.36}}, "mean_anion_shifts_from_fluorite_A": {"tetragonal_along_a": 0.355, "polar_along_c": 0.444, "antipolar_along_c": 0.452}}, "gap_eV": {"r²SCAN+rVV10": 1.99, "HSE06": 2.64}}}, "changes": {"from": "HfO2 with Sr on 3.12% of the cation sites and compensating vacancies on 1.56% of the O sites, stress-free", "the barrier to uniform reversal by the tetragonal structure, in meV per formula unit": {"r²SCAN+rVV10": -1.4, "r²SCAN": -5.4, "PBEsol": -0.5, "LDA": 6.0, "HSE06": -3.6, "methods_agree_on_the_sign": "no"}, "the barrier to uniform reversal with the layers changing roles, in meV per formula unit": {"r²SCAN+rVV10": 4.7, "r²SCAN": 5.6, "PBEsol": 5.1, "HSE06": 3.4, "methods_agree_on_the_sign": "yes among these, but there is no value in LDA", "note": "The other case's record lists a doubt on this."}, "the barrier to uniform reversal across the cation planes, in meV per formula unit": {"r²SCAN+rVV10": -2.4, "r²SCAN": -0.9, "PBEsol": -5.5, "LDA": -7.6, "HSE06": -1.4, "methods_agree_on_the_sign": "too close to tell"}, "the barrier on the lowest free path found, in meV per formula unit": {"r²SCAN+rVV10": -1.3, "r²SCAN": -1.5, "PBEsol": -1.4, "LDA": -1.5, "HSE06": -0.9, "methods_agree_on_the_sign": "too close to tell"}, "the polarisation that reverses by the tetragonal structure, in μC/cm²": {"r²SCAN+rVV10": 0.0, "r²SCAN": 0.1, "PBEsol": 0.2, "LDA": 0.1, "methods_agree_on_the_sign": "too close to tell"}, "the polarisation that reverses across the cation planes, in μC/cm²": {"r²SCAN+rVV10": 0.1, "r²SCAN": 0.0, "PBEsol": 0.0, "LDA": 0.0, "methods_agree_on_the_sign": "too close to tell"}}, "r²SCAN+rVV10_structure_at_the_top_by_the_tetragonal_structure": {"cell_A": [[10.419, 0.0, 0.0], [0.0, 10.14, 0.0], [0.0, 0.0, 10.151]], "fractional_positions": {"Sr": "0.9833 0.9936 0.0192", "Hf": "0.9973 0.0064 0.5359; 0.0080 0.2408 0.2729; 0.0155 0.2525 0.7810; 0.9903 0.5076 0.0334; 0.9844 0.4971 0.5194; 0.0007 0.7522 0.2836; 0.0273 0.7306 0.7690; 0.2542 0.9975 0.2699; 0.2644 0.0073 0.7776; 0.2377 0.2414 0.0254; 0.2395 0.2458 0.5202; 0.2609 0.5013 0.2737; 0.2685 0.5054 0.7807; 0.2381 0.7409 0.0336; 0.2412 0.7471 0.5239; 0.4945 0.0078 0.0262; 0.4954 0.9980 0.5247; 0.5025 0.2416 0.2768; 0.5072 0.2494 0.7705; 0.4985 0.5074 0.0232; 0.4908 0.4990 0.5206; 0.5099 0.7447 0.2775; 0.5070 0.7432 0.7675; 0.7533 0.0074 0.2837; 0.7551 0.0273 0.7704; 0.7379 0.2466 0.0314; 0.7451 0.2564 0.5231; 0.7469 0.5048 0.2745; 0.7670 0.5161 0.7843; 0.7456 0.7443 0.0472; 0.7597 0.7608 0.5378", "O": "0.1436 0.1198 0.1572; 0.0992 0.1174 0.4020; 0.1508 0.1095 0.6446; 0.1199 0.1221 0.8899; 0.0739 0.3469 0.1119; 0.1581 0.3618 0.3679; 0.0776 0.3489 0.6132; 0.1748 0.3584 0.8669; 0.1391 0.6033 0.1538; 0.0979 0.6215 0.4089; 0.1488 0.6151 0.6572; 0.1178 0.6119 0.9071; 0.1019 0.8439 0.1430; 0.1589 0.8654 0.3831; 0.0944 0.8542 0.6261; 0.1592 0.8588 0.8755; 0.3916 0.1433 0.1366; 0.3487 0.1357 0.3861; 0.3968 0.1366 0.6379; 0.3611 0.1437 0.8896; 0.3299 0.4002 0.1132; 0.4075 0.3880 0.3743; 0.3293 0.3945 0.6202; 0.4263 0.4054 0.8651; 0.3976 0.6394 0.1433; 0.3508 0.6370 0.3918; 0.3990 0.6348 0.6404; 0.3620 0.6476 0.8921; 0.3370 0.9002 0.1116; 0.4106 0.8922 0.3722; 0.3449 0.8865 0.6263; 0.4360 0.9030 0.8646; 0.6349 0.1107 0.1460; 0.5997 0.1113 0.3924; 0.6427 0.1279 0.6403; 0.6066 0.1255 0.8935; 0.5829 0.3676 0.1374; 0.6554 0.3554 0.3791; 0.5836 0.3660 0.6276; 0.6670 0.3771 0.8867; 0.5970 0.6036 0.3856; 0.6500 0.6277 0.6531; 0.6137 0.6407 0.9092; 0.5855 0.8541 0.1237; 0.6551 0.8595 0.3933; 0.6046 0.8776 0.6474; 0.7421 0.8949 0.9125; 0.8700 0.1455 0.1662; 0.8510 0.1202 0.4152; 0.8982 0.1365 0.6557; 0.8555 0.1578 0.8936; 0.8267 0.4030 0.1129; 0.9029 0.3802 0.3752; 0.8277 0.3997 0.6271; 0.9281 0.4143 0.8629; 0.8883 0.6291 0.1622; 0.8418 0.6236 0.4106; 0.9012 0.6323 0.6518; 0.8709 0.6570 0.9065; 0.8420 0.8708 0.1674; 0.9043 0.8747 0.4099; 0.8570 0.8875 0.6624"}}, "notes_on_the_results": {"doubts": ["In LDA the band with the layers changing roles settled on another way than in r²SCAN+rVV10, so its top (69.8 meV per formula unit) isn't counted as this route's barrier."]}, "run_times": ["tighter r²SCAN+rVV10 relaxations of the phases in our DFT code, 5 runs (94 atoms): 77 to 196 s each on 8 vCPUs (AMD EPYC 9755, Intel Xeon Platinum 8124M).", "one route's r²SCAN+rVV10 relaxations and elastic bands in our DFT code, with starts and steps from PET-MAD, 5 runs (94 atoms): 2,282 to 4,857 s each on 8 vCPUs (AMD EPYC 9755).", "a search for paths with PET-MAD, and its r²SCAN+rVV10 saddles in our DFT code, 2 runs (94 atoms): 1,653 to 2,091 s each on 16 vCPUs (AMD EPYC 9755, Intel Xeon 6975P-C).", "r²SCAN+rVV10 single points in our DFT code, with a search for lower electronic states and Bader charges (94 atoms): 4,650 s on 8 vCPUs (AMD EPYC 9755).", "the phases, bands and saddle relaxed again in r²SCAN, in our DFT code, with steps from PET-MAD (94 atoms): 4,541 s on 8 vCPUs (AMD EPYC 9755).", "tighter r²SCAN relaxations of the phases in our DFT code (94 atoms): 601 s on 8 vCPUs (AMD EPYC 9755).", "r²SCAN single points in our DFT code, with a search for lower electronic states (94 atoms): 1,443 s on 8 vCPUs (AMD EPYC 9755).", "the phases, bands and saddle relaxed again in PBEsol, in our DFT code, with steps from PET-MAD (94 atoms): 2,746 s on 8 vCPUs (AMD EPYC 9755).", "tighter PBEsol relaxations of the phases in our DFT code (94 atoms): 384 s on 8 vCPUs (AMD EPYC 9755).", "PBEsol single points in our DFT code, with a search for lower electronic states (94 atoms): 304 s on 8 vCPUs (AMD EPYC 9755).", "the phases, bands and saddle relaxed again in LDA, in our DFT code, with steps from PET-MAD (94 atoms): 5,366 s on 8 vCPUs (AMD EPYC 9755).", "tighter LDA relaxations of the phases in our DFT code (94 atoms): 196 s on 8 vCPUs (AMD EPYC 9755).", "LDA single points in our DFT code, with a search for lower electronic states (94 atoms): 251 s on 8 vCPUs (AMD EPYC 9755).", "HSE06 single points in our DFT code, with a search for lower electronic states, 2 runs (94 atoms): 85 to 109 s each on one H100.", "r²SCAN+rVV10 single points in our DFT code, with a search for lower electronic states and Berry phases (94 atoms): 3,979 s on 8 vCPUs (AMD EPYC 9755).", "r²SCAN single points in our DFT code, with a search for lower electronic states and Berry phases (94 atoms): 3,844 s on 8 vCPUs (AMD EPYC 9755).", "PBEsol single points in our DFT code, with a search for lower electronic states and Berry phases (94 atoms): 802 s on 8 vCPUs (AMD EPYC 9755).", "LDA single points in our DFT code, with a search for lower electronic states and Berry phases (94 atoms): 760 s on 8 vCPUs (AMD EPYC 9755).", "r²SCAN+rVV10 single points in our DFT code, with a search for lower electronic states (94 atoms): 327 s on 8 vCPUs (AMD EPYC 9755)."]}